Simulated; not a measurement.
{"series": "AlH(CH3O)* → AlH* + CH3O*, on the clean faces of conductors", "what_changes": "the face", "about": "These values are gathered from the members' own records, and the series may have further members that aren't given here. A pair of members is compared in the methods that have both. The methods disagree on it if two put it in opposite orders, each by more than any stated margin, and it's otherwise too close to tell if one is within that margin. Signs are counted likewise. A percentage is null where the mean size is within the margin. Agreement between methods doesn't show that they're right.", "quantities": [{"quantity": "the reaction's energy, in eV", "methods_and_checks": ["Plane-wave PAW DFT. rev-vdW-DF2 made the structures and vibrations, from starts that learned potentials proposed, and r²SCAN+rVV10, optB88-vdW and RPBE are single points on those structures. optB88-vdW is close kin to rev-vdW-DF2, so their agreement shows little, and RPBE has no dispersion, so it binds large fragments too weakly. A star marks what is adsorbed. Each fragment is alone in its cell on a clean face, where a film that grows is crowded and rough. Energies are electronic, with no zero-point energy unless they say so. Against 9 binding energies of H, O and small molecules on Ru, Rh and Ir, derived from measurements, the mean absolute error was 0.33 eV (29% of the mean size) in rev-vdW-DF2, 0.49 (43%) in r²SCAN+rVV10, 0.33 (29%) in optB88-vdW and 0.29 (25%) in RPBE. In rev-vdW-DF2, all of them were too strong. RPBE's error is mostly that of NH₃ and two alkanes, which it binds too weakly or not at all. In rev-vdW-DF2, 7 differences between them of over 0.2 eV (0.61 on average) were 25% off, and 100% had the right sign. So rev-vdW-DF2 missed our pass mark (0.2 eV and 25%, with differences under 50% off and 85% right in sign). Trends between faces are barely tested. No measured case had a halogen, a precursor or a large ligand, or was on Mo or a compound. In all 26 whole reactions that were checked against tabulated enthalpies (of metal halides, carbonyls and RuO₄), all four methods put the way from the gaseous precursor to the film too far uphill, by a mean 1.6 to 1.9 eV a molecule (47% to 57% of the mean size). Their spread doesn't show this error, and how it's shared among the steps is unknown."], "members": [{"member": "Al₃Ta(110)", "rev-vdW-DF2": 0.62, "r²SCAN+rVV10": 0.78, "optB88-vdW": 0.63, "RPBE": 0.62}, {"member": "D0₂₃-ZrAl₃(110)", "rev-vdW-DF2": 0.15, "r²SCAN+rVV10": 0.06, "optB88-vdW": 0.19, "RPBE": 0.14}], "agreement": {"margin": 0.05, "all methods but RPBE": {"on_each_member's_sign": {"agree": 2, "disagree": 0}, "on_each_pair's_order": {"agree": 1, "disagree": 0}}, "all methods": {"on_each_member's_sign": {"agree": 2, "disagree": 0}, "on_each_pair's_order": {"agree": 1, "disagree": 0}}, "r²SCAN+rVV10 against rev-vdW-DF2": {"on_each_member's_sign": {"agree": 2, "disagree": 0}, "on_each_pair's_order": {"agree": 1, "disagree": 0}, "mean_difference": 0.035, "mean_absolute_difference_as_percent_of_the_mean_size": 32.5, "mean_absolute_difference_in_changes_between_members_as_percent_of_their_mean_size": 53.2}, "optB88-vdW against rev-vdW-DF2": {"on_each_member's_sign": {"agree": 2, "disagree": 0}, "on_each_pair's_order": {"agree": 1, "disagree": 0}, "mean_difference": 0.025, "mean_absolute_difference_as_percent_of_the_mean_size": 6.5, "mean_absolute_difference_in_changes_between_members_as_percent_of_their_mean_size": 6.4}, "RPBE against rev-vdW-DF2": {"on_each_member's_sign": {"agree": 2, "disagree": 0}, "on_each_pair's_order": {"agree": 1, "disagree": 0}, "mean_difference": -0.005, "mean_absolute_difference_as_percent_of_the_mean_size": 1.3, "mean_absolute_difference_in_changes_between_members_as_percent_of_their_mean_size": 2.1}}}, {"quantity": "the barrier, as the rise from the reactants to the highest of them, the top and the products, in eV", "methods_and_checks": ["Plane-wave PAW DFT. rev-vdW-DF2 made the structures and vibrations, from starts that learned potentials proposed, and r²SCAN+rVV10, optB88-vdW and RPBE are single points on those structures. optB88-vdW is close kin to rev-vdW-DF2, so their agreement shows little, and RPBE has no dispersion, so it binds large fragments too weakly. A star marks what is adsorbed. Each fragment is alone in its cell on a clean face, where a film that grows is crowded and rough. Energies are electronic, with no zero-point energy unless they say so. Against 15 barriers of small molecules on Ru, Rh, Ir and NiAl, derived from measurements (three are those of functionals that match molecular beams, one of them RPBE), the mean absolute error was 0.41 eV (46% of the mean size) in rev-vdW-DF2, 0.50 (55%) in r²SCAN+rVV10, 0.35 (39%) in optB88-vdW and 0.16 (18%) in RPBE. On average rev-vdW-DF2 put the 7 from the gas 0.56 eV (77%) too low, the 5 splittings on the surface 0.29 eV (31%) too low and the 3 recombinations 0.28 eV (22%) too high. In rev-vdW-DF2, 29 differences between them of over 0.2 eV (0.87 on average) were 58% off, and 86% had the right sign. So rev-vdW-DF2 missed our pass mark (0.2 eV and 25%, with differences under 50% off and 85% right in sign). RPBE met it. Trends between faces are barely tested. No measured case had a halogen, a precursor or a large ligand, or was on Mo or a silicide. In all 26 whole reactions that were checked against tabulated enthalpies (of metal halides, carbonyls and RuO₄), all four methods put the way from the gaseous precursor to the film too far uphill, by a mean 1.6 to 1.9 eV a molecule (47% to 57% of the mean size). Their spread doesn't show this error, and how it's shared among the steps is unknown."], "members": [{"member": "Al₃Ta(110)", "note": "On a rigid slab the saddle has no imaginary mode, so its lowest one is left out of the rates.", "rev-vdW-DF2": 0.62, "r²SCAN+rVV10": 0.78, "optB88-vdW": 0.63, "RPBE": 0.62}, {"member": "D0₂₃-ZrAl₃(110)", "rev-vdW-DF2": 0.59, "r²SCAN+rVV10": 0.61, "optB88-vdW": 0.62, "RPBE": 0.66}], "agreement": {"margin": 0.05, "all methods but RPBE": {"on_each_member's_sign": {"agree": 2, "disagree": 0}, "on_each_pair's_order": {"agree": 0, "disagree": 0, "too_close_to_tell": 1}}, "all methods": {"on_each_member's_sign": {"agree": 2, "disagree": 0}, "on_each_pair's_order": {"agree": 0, "disagree": 0, "too_close_to_tell": 1}}, "r²SCAN+rVV10 against rev-vdW-DF2": {"on_each_member's_sign": {"agree": 2, "disagree": 0}, "on_each_pair's_order": {"agree": 0, "disagree": 0, "too_close_to_tell": 1}, "mean_difference": 0.09, "mean_absolute_difference_as_percent_of_the_mean_size": 14.9, "mean_absolute_difference_in_changes_between_members_as_percent_of_their_mean_size": null}, "optB88-vdW against rev-vdW-DF2": {"on_each_member's_sign": {"agree": 2, "disagree": 0}, "on_each_pair's_order": {"agree": 0, "disagree": 0, "too_close_to_tell": 1}, "mean_difference": 0.02, "mean_absolute_difference_as_percent_of_the_mean_size": 3.3, "mean_absolute_difference_in_changes_between_members_as_percent_of_their_mean_size": null}, "RPBE against rev-vdW-DF2": {"on_each_member's_sign": {"agree": 2, "disagree": 0}, "on_each_pair's_order": {"agree": 0, "disagree": 0, "too_close_to_tell": 1}, "mean_difference": 0.035, "mean_absolute_difference_as_percent_of_the_mean_size": 5.8, "mean_absolute_difference_in_changes_between_members_as_percent_of_their_mean_size": null}}}]}